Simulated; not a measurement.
{"formula": "Sr2Cu(PO4)2", "space_group": "C2/m", "property": "Raman spectrum", "method": {"name": "harmonic modes at Γ, from force constants by displacements in r²SCAN, and Raman tensors by perturbation theory in PBEsol, with Placzek's formula for a powder's areas at 532 nm and 300 K, off resonance", "program": "The DFT code, with our own scripts for the modes, their symmetries and their areas", "known_error": "In our tests on 11 magnets with a gap, ten of them with a U, half of 62 measured Raman lines were met within 1.2%, and nine in ten within 3.8%."}, "notes": ["Strongest means of largest area. Widths aren't calculated, and a narrow line may stand taller.", "At third order the DFT code takes a magnet only in a GGA without a U, whose gap is usually far too narrow, and the response may then be several times too large. So the lines' areas, the permittivity and any longitudinal frequency are unsettled, and nothing that rests on them counts as a value.", "Only a few kinds of bond are examined in naming a mode's motion, so it may also stretch others.", "The magnetic order has less symmetry than the atoms, and the modes are averaged over its domains, so any splitting that it causes is left out.", "Scattering by magnons is left out.", "The remaining notes are on the crystal's structure and ground state.", "r²SCAN can choose the wrong magnetic order, or give one to a crystal that really has none."], "caution": "Some of these results are doubtful; see the notes after them.", "structure": {"cell": {"a": 11.535, "b": 5.081, "c": 6.577, "beta": 106.52}, "sites": [["Sr", "4i", 0.3287, 0, 0.2836], ["Cu", "2a", 0, 0, 0], ["P", "4i", 0.3576, 0, 0.7914], ["O", "4i", 0.2288, 0, 0.6403], ["O", "4i", 0.451, 0, 0.6696], ["O", "8j", 0.1301, 0.2547, 0.061]], "relaxed_in": "r²SCAN", "starting_structure": "a calculated one from the Materials Project"}, "values": {"lines_allowed_by_symmetry": 18, "strongest_line_cm-1": null, "strongest_line_percent_of_area": null, "strongest_line_efficiency_1e-9_per_cm_per_sr": null, "total_efficiency_1e-9_per_cm_per_sr": null, "lines": [{"frequency_cm-1": 91, "symmetry": "Bg", "area_percent_of_strongest": null, "kinetic_energy_and_motion": "Sr 65%, O 26%"}, {"frequency_cm-1": 99, "symmetry": "Ag", "area_percent_of_strongest": null, "kinetic_energy_and_motion": "Sr 80%, O 16%"}, {"frequency_cm-1": 120, "symmetry": "Bg", "area_percent_of_strongest": null, "kinetic_energy_and_motion": "O 73%, Sr 24%; turns PO₄ groups"}, {"frequency_cm-1": 139, "symmetry": "Ag", "area_percent_of_strongest": null, "kinetic_energy_and_motion": "Sr 72%, O 16%"}, {"frequency_cm-1": 171, "symmetry": "Bg", "area_percent_of_strongest": null, "kinetic_energy_and_motion": "O 82%; turns PO₄ groups"}, {"frequency_cm-1": 187, "symmetry": "Ag", "area_percent_of_strongest": null, "kinetic_energy_and_motion": "O 57%, Sr 26%, P 17%; shifts PO₄ groups"}, {"frequency_cm-1": 235, "symmetry": "Ag", "area_percent_of_strongest": null, "kinetic_energy_and_motion": "O 62%, P 21%, Sr 17%; shifts PO₄ groups"}, {"frequency_cm-1": 243, "symmetry": "Bg", "area_percent_of_strongest": null, "kinetic_energy_and_motion": "O 90%; turns PO₄ groups"}, {"frequency_cm-1": 294, "symmetry": "Ag", "area_percent_of_strongest": null, "kinetic_energy_and_motion": "O 75%, P 20%"}, {"frequency_cm-1": 419, "symmetry": "Ag", "area_percent_of_strongest": null, "kinetic_energy_and_motion": "O 98%; bends PO₄ groups"}, {"frequency_cm-1": 436, "symmetry": "Bg", "area_percent_of_strongest": null, "kinetic_energy_and_motion": "O 99%; bends PO₄ groups"}, {"frequency_cm-1": 552, "symmetry": "Bg", "area_percent_of_strongest": null, "kinetic_energy_and_motion": "O 73%, P 27%; bends PO₄ groups"}, {"frequency_cm-1": 581, "symmetry": "Ag", "area_percent_of_strongest": null, "kinetic_energy_and_motion": "O 83%, P 17%; bends PO₄ groups"}, {"frequency_cm-1": 622, "symmetry": "Ag", "area_percent_of_strongest": null, "kinetic_energy_and_motion": "O 79%, P 21%; bends PO₄ groups"}, {"frequency_cm-1": 938, "symmetry": "Bg", "area_percent_of_strongest": null, "kinetic_energy_and_motion": "O 58%, P 42%; stretches P–O antisymmetrically"}, {"frequency_cm-1": 951, "symmetry": "Ag", "area_percent_of_strongest": null, "kinetic_energy_and_motion": "O 99%; stretches P–O symmetrically"}, {"frequency_cm-1": 1064, "symmetry": "Ag", "area_percent_of_strongest": null, "kinetic_energy_and_motion": "O 56%, P 44%; stretches P–O antisymmetrically"}, {"frequency_cm-1": 1127, "symmetry": "Ag", "area_percent_of_strongest": null, "kinetic_energy_and_motion": "O 59%, P 41%; stretches P–O antisymmetrically"}], "optical_modes_by_where_symmetry_allows_them": {"Raman": "11Ag + 7Bg", "infrared": "7Au + 11Bu"}, "mean_electronic_permittivity_in_PBEsol": null}, "ground_state": {"method": "r²SCAN", "program": "dft", "energy_above_hull_meV_per_atom": 0, "magnetic_order": "antiferromagnetic"}, "notes_on_the_results": {"notes": ["By the unsettled areas, the line of largest area, at 419 cm⁻¹ and of symmetry Ag, has an efficiency of 2924 × 10⁻⁹ per cm and steradian, and 57% of the area of all the lines. Together, they have 5120 × 10⁻⁹ per cm and steradian.", "In the vibration at 419 cm⁻¹, with the largest move of an atom taken as 0.1 Å, the first-order changes of length include +0.02 Å for Cu–O (1.94 Å long) and −0.10 to +0.07 Å for Sr–O (2.47 to 2.89 Å long, and changing most at 2.89).", "For the three strongest lines by the unsettled areas, the sites with at least 15% of the kinetic energy are: O3 (48%), O1 (25%) and O2 (25%) in the Ag line at 419 cm⁻¹; O3 (39%), O2 (27%), P (17%) and O1 (16%) in the Ag line at 581 cm⁻¹; O3 (39%), O2 (22%) and P (20%) in the Ag line at 294 cm⁻¹. An element's sites are numbered in the structure's order.", "With a least direct gap of only 0.99 eV in PBEsol, the Raman strengths are rough, and in our test a gap of 1.2 eV gave ZnO the wrong strongest line. They grow fast as a gap narrows, so any error in the gap shows in them, and a laser of 2.33 eV that is near the real gap, or above it, gives other strengths, by resonance.", "A separate calculation of its harmonic spectrum, by frozen waves, found no imaginary mode at its own wavevectors.", "The remaining notes are on the crystal's structure and ground state.", "Without a U, the gap in r²SCAN of a compound with moments on an open d shell can be several times too narrow."]}, "run_times": {"this_property": ["r²SCAN finite-difference Γ-point phonons with their ground state (26 atoms, 48 k-points, spin-polarised): 65 min on 16 vCPUs (AMD EPYC).", "PBEsol single point, 2 runs (26 atoms, spin-polarised): 8 s (32 k-points) and 20 s (108 k-points) on 16 vCPUs (AMD EPYC).", "PBEsol DFPT Raman tensors and χ⁽²⁾ with their ground state (26 atoms, 48 k-points, 144-point k-mesh for the field's response in a reduced basis, spin-polarised): 82 min on 16 vCPUs (AMD EPYC).", "PBEsol single point with band energies, 2 runs (26 atoms, 108 k-points, spin-polarised): 31 s (bands at 54 k-points) and 45 s (bands at 204 k-points) on 16 vCPUs (AMD EPYC).", "Together these used 40 vCPU-hours."]}}